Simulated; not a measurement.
{"material": "amorphous Si₃₃As₉Te₅₈", "nominal_atomic_percent": {"As": 9.0, "Si": 33.0, "Te": 58.0}, "how_its_cells_were_made": "A learned potential (a NEP) cooled 6 melts of about 99 atoms (starting temperature 1200 K) at 0.7 K/ps, under 0.3 GPa, and another, PET-MAD, annealed them. VASP, in r²SCAN+rVV10 without spin, then relaxed each glass's atoms and volume at 0 K. The melts were cooled under a load, which was chosen to bring six trial glasses near their measured densities. So fast a quench leaves more disorder than a real glass has, and the composition may really crystallise or unmix.", "cell": "Number 1 of 6. One cell's values scatter about the glass's.", "atoms_in_the_cell": {"As": 8, "Si": 32, "Te": 56}, "structure": {"method": "A learned potential's quench, last relaxed in r²SCAN+rVV10 by our DFT code.", "cubic_cell_side_angstrom": 14.814, "positions_angstrom": {"As": [[5.03, 7.8, 6.37], [11.84, 3.18, 2.26], [4.82, 10.0, 5.08], [5.86, 2.62, 8.01], [10.0, 4.86, 2.16], [0.33, 4.28, 7.09], [13.42, 4.13, 3.97], [2.61, 7.16, 6.56]], "Si": [[2.06, 3.46, 14.47], [5.33, 4.23, 4.69], [4.8, 6.49, 4.4], [14.24, 12.2, 3.94], [9.93, 13.22, 13.76], [4.13, 11.76, 12.67], [10.48, 14.63, 11.95], [6.91, 10.83, 5.99], [5.08, 13.31, 1.15], [3.29, 9.65, 13.27], [3.19, 1.37, 3.08], [11.58, 10.44, 0.71], [11.23, 6.82, 1.38], [4.08, 3.24, 6.44], [9.96, 5.55, 13.16], [2.65, 4.89, 7.47], [8.35, 8.85, 8.1], [13.85, 6.04, 8.1], [0.67, 3.02, 12.61], [3.97, 7.0, 14.68], [7.45, 2.11, 6.33], [9.1, 6.89, 10.47], [1.46, 1.0, 11.62], [12.71, 0.81, 11.74], [8.34, 0.39, 9.45], [0.43, 9.76, 7.82], [0.11, 2.9, 9.05], [7.58, 12.97, 14.06], [0.83, 4.4, 10.71], [1.36, 11.18, 6.18], [1.32, 10.76, 10.59], [11.84, 12.44, 1.92]], "Te": [[3.21, 4.82, 9.94], [3.75, 11.67, 6.76], [13.05, 2.8, 13.29], [8.54, 1.45, 11.78], [14.59, 14.0, 12.32], [13.14, 7.48, 2.91], [4.27, 7.6, 12.24], [11.51, 5.63, 5.11], [1.03, 10.25, 3.87], [8.74, 9.1, 5.61], [9.83, 13.2, 9.92], [0.1, 13.37, 6.06], [4.92, 3.08, 2.46], [7.27, 6.66, 8.76], [9.55, 1.65, 7.59], [7.8, 4.3, 5.13], [8.25, 12.85, 5.15], [10.27, 4.69, 10.83], [13.24, 1.84, 5.21], [2.24, 8.8, 9.28], [11.21, 11.12, 13.12], [3.5, 9.23, 0.93], [10.69, 1.62, 4.12], [13.81, 8.08, 6.59], [2.3, 6.47, 3.99], [6.48, 7.54, 2.86], [14.02, 11.35, 9.4], [6.52, 12.17, 11.93], [2.99, 12.77, 14.7], [0.81, 10.0, 12.9], [9.72, 8.9, 1.53], [14.19, 13.33, 1.7], [11.79, 11.7, 4.31], [6.55, 0.3, 0.14], [1.31, 1.71, 1.36], [12.15, 6.57, 13.88], [10.31, 14.28, 1.21], [4.3, 3.32, 13.34], [6.14, 5.92, 0.67], [3.82, 13.73, 3.31], [1.76, 5.85, 0.38], [11.57, 4.97, 7.74], [12.67, 1.7, 9.35], [3.09, 12.59, 10.53], [1.73, 0.98, 9.08], [8.18, 7.31, 12.77], [6.8, 10.8, 8.52], [6.8, 11.43, 1.12], [9.23, 3.7, 14.71], [7.03, 0.44, 4.47], [2.47, 1.54, 5.53], [3.87, 0.75, 12.37], [10.44, 8.81, 9.5], [14.14, 6.4, 10.59], [5.91, 0.05, 8.75], [13.86, 9.34, 0.98]]}}, "density": {"method": "The volume that VASP's r²SCAN+rVV10 gave after the learned potential's quench.", "known_error": "It was about 4% under the measured density in 32 chalcogenide glasses and films.", "g_per_cm3": 4.41}, "thermal_conductivity": {"method": "Calculated by the harmonic theory of Allen and Feldman, in r²SCAN+rVV10 without spin, by our plane-wave PAW DFT code. That relaxed the cell's atoms again at its volume, to 0.003 eV/Å, and found its force constants by perturbation theory, at 300 eV and Γ. They were interpolated to 4×4×4 wavevectors, with the long-ranged forces of the Born charges. A mode's diffusivity sums its couplings to the others by the heat flux, and we gave that sum's delta function a Gaussian's standard deviation of 0.38 meV, which is four spacings of the lower half of the modes. The modes have Bose–Einstein statistics, and the structure is frozen at every temperature. Anharmonicity, the long free paths of sound waves, any electrons' heat and a film's interfaces are left out.", "known_error": "It usually reads low, and it failed its check on changes. For about 35 chalcogenide glasses and films at room temperature, it gave a median of about 0.75 of the measured value, and 0.6 to 1.15 for eight in ten. Most bulk selenides read about 0.7, as did Ge₂Sb₂Te₅, the best-measured film, while one laboratory's films and two Te-rich glasses mostly read high. It followed the changes among bulk Ge–Ga–Se glasses, but among like tellurides it did worse than assuming none. Other temperatures are unchecked, and many such glasses soften or crystallise below 600 K.", "at_300_k_w_per_m_k": 0.121, "along_x_y_and_z_at_300_k_w_per_m_k": [0.105, 0.115, 0.144], "by_temperature_w_per_m_k": {"100 K": 0.109, "150 K": 0.115, "200 K": 0.118, "250 K": 0.12, "300 K": 0.121, "400 K": 0.123, "500 K": 0.123, "600 K": 0.124}}, "dielectric_response": {"method": "Perturbation theory in r²SCAN+rVV10 by our DFT code, on one shifted k-point, with the ions' part from the harmonic modes at Γ. One soft mode can dominate that part in a cell.", "known_error": "These weren't checked against measurements, and defect levels in a quenched cell's gap can inflate them. In 99 chalcogenide cells the electronic constant was a median 6% above that of a method in VASP, and the static one 9%. In this cell, the program warned that the k-points may be too few for this response.", "electronic_dielectric_constant": 8.9, "static_dielectric_constant": 10.6, "mean_born_charges_e": {"As": -0.04, "Si": 1.59, "Te": -0.9}}, "run_times": ["r²SCAN+rVV10 relaxation, perturbation theory with a field and Allen–Feldman sums in our DFT code (96 atoms): 845 s on 16 vCPUs (AMD EPYC)."]}